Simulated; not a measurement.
{"formula": "Ag2(NH3)4SO4", "space_group": "P-42_1c", "property": "refractive index and optical absorption", "method": {"name": "r²SCAN+rVV10 by independent particles, moved to HSE06's gap, without excitons, local fields, phonons or spin–orbit coupling", "program": "dft", "known_error": "In our tests on 54 crystals with direct gaps over 1.2 eV, it missed the refractive index measured below the gap by 3% on average, while Abbe numbers were about a quarter too high, and absorption near the edge was often only half the measured."}, "notes": ["Local fields would lower the index and the absorption most for light polarised perpendicular to its chains.", "The remaining notes are on the crystal's structure and ground state.", "r²SCAN+rVV10 puts Cu's and Ag's filled d levels too high, so such a compound's gap is typically 0.6 to 1.1 eV too narrow, and can close."], "values": {"refractive_index_at_long_wavelengths": 1.68, "electronic_permittivity": 2.83, "refractive_index_at_589_nm": 1.71, "refractive_index_at_589_nm_by_polarisation": {"across c": 1.67, "along c": 1.79}, "birefringence_at_long_wavelengths": 0.095, "birefringence_at_589_nm": 0.115, "abbe_number": 36, "onset_of_direct_absorption_at_1_per_μm_eV": 5.35, "onset_above_band_gap_eV": 1.11, "onset_of_direct_absorption_at_10_per_μm_eV": 5.4, "direct_absorption_at_589_nm_per_μm": 0, "efficiency_of_an_ideal_solar_cell_0.5_μm_thick_by_direct_absorption_percent": 0.0}, "measured": ["Measured: refractive index 1.6899 (single crystal, along c, 293 K).", "Measured: refractive index 1.6104 (single crystal, in the basal plane, 293 K)."], "structure": {"cell": {"a": 8.359, "c": 6.253}, "sites": [["Ag", "4d", 0, 0.5, 0.0097], ["O", "8e", 0.0595, 0.1327, 0.1361], ["N", "8e", 0.1129, 0.7256, 0.4924], ["H", "8e", 0.0659, 0.7869, 0.3653], ["H", "8e", 0.1021, 0.7952, 0.626], ["H", "8e", 0.2322, 0.7072, 0.4645], ["S", "2a", 0, 0, 0]], "relaxed_in": "r²SCAN+rVV10", "starting_structure": "a measured one from the Crystallography Open Database"}, "ground_state": {"method": "r²SCAN+rVV10", "program": "dft", "energy_above_hull_meV_per_atom": 43, "magnetic_order": "none"}, "notes_on_the_results": {"notes": ["Every transition is moved up by 1.15 eV, which makes the least direct gap 4.24 eV, as in HSE06. That is also its band gap.", "The transition across r²SCAN+rVV10's least direct gap, at Γ, is forbidden or nearly so: its Kane energy 2|p|²/m is under 0.01 eV. The first transition at that point whose mean Kane energy is 1 eV or more lies 1.16 eV higher.", "Direct absorption that is under 1 per μm, but can still matter in a thick piece, begins at the least direct gap of 4.24 eV.", "Some polarisation reaches 1 per μm at 5.32 eV, and at 5.73 eV all of them do, a spread of 0.41 eV. By axis, it is first reached at 5.73 eV across c and 5.32 eV along c.", "Up to 11 eV, the mean ε₂, smoothed, has peaks of 3.7 at 5.5 eV, 3.0 at 8.4 eV and 1.4 at 9.7 eV.", "The onsets share the error of HSE06's gap. In our tests on crystals other than halides to which it gave 4 to 6 eV, HSE06 missed 14 measured band gaps by 0.4 eV on average, nearly always too narrow, and 28 edges of absorption by as much, either way."]}, "run_times": {"this_property": ["HSE06 single point with band energies (46 atoms, 3×3×3 k-mesh, bands at 2 k-points): 42 s on 16 vCPUs (AMD EPYC).", "r²SCAN+rVV10 single point with independent-particle optics, 2 runs (46 atoms, 54 k-points): 22 s (1 k-point for the optics, 64 empty bands) and 2.7 min (109 empty bands) on 16 vCPUs (AMD EPYC).", "Together these used 60 vCPU-minutes."]}}